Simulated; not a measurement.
{"formula": "CsNaSnF6", "space_group": "P312", "property": "relaxed structure and formation energy", "method": {"name": "r²SCAN", "program": "dft", "known_error": "On oxides and halides in our tests, it missed measured formation enthalpies by 0.07 eV per atom and volumes by 1% on average. Its competing phases and elements may have used any of our builds. Put on one zero, their energies agreed within 0.13 meV per atom in nine of ten, but about one magnetic run in fifty ended in another state."}, "notes": ["A learned potential took the relaxation's first steps, and DFT finished it. No distortion of lower symmetry was looked for, except any that an order of spins or orbitals brings, so the crystal may be unstable against one.", "The values with spin–orbit coupling rest on a further run, with no atom moved. All the others leave it out.", "The hull is built from a list of measured and predicted phases of these elements, in the same method. Most of those were relaxed by a learned potential and then loosely by DFT, which in a few left the potential's cell as it was.", "The formation energy is relative to bcc Cs, bcc Na, grey Sn and F₂ molecules.", "The gap of a halide in r²SCAN is typically 25 to 35% too narrow, by our tests."], "values": {"formation_energy_eV_per_atom": -2.955, "energy_above_hull_meV_per_atom": 25, "cohesive_energy_eV_per_atom": 4.1, "band_gap_eV": 6.5, "gap_is_direct": true, "least_direct_gap_eV": 6.5, "density_g_per_cm3": 3.49, "volume_Å3_per_atom": 20.52, "magnetic_order": "none", "formation_energy_with_spin_orbit_eV_per_atom": -2.952, "band_gap_with_spin_orbit_eV": 6.48, "least_direct_gap_with_spin_orbit_eV": 6.48, "dimensions_of_bonding": 3, "is_polar": false, "nearest_neighbours_Å": {"Sn–F": 1.98, "Na–F": 2.31, "Cs–F": 3.01}, "neighbours": {"Cs": "6 F at 3.01 Å [CsF₆ octahedron, angles 79 to 106°]", "Na": "6 F at 2.31 Å", "Sn": "6 F at 1.98 Å [SnF₆ octahedron, angles 84 to 95°]", "F": "1 Sn at 1.98 Å, 1 Na at 2.31 Å and 1 Cs at 3.01 Å"}, "shortest_distances_of_other_pairs_Å": {"Na–Sn": 3.36}, "lowest_mixture_of_other_formulas": [{"formula": "Cs2SnF6", "space_group": "P-3m1", "share_of_atoms": 0.5, "formation_energy_eV_per_atom": -3.016, "structure_is_from": "the Materials Project"}, {"formula": "Na2SnF6", "space_group": "P4_2/mnm", "share_of_atoms": 0.5, "formation_energy_eV_per_atom": -2.939, "structure_is_from": "the Materials Project"}], "energy_above_that_mixture_meV_per_atom": 23}, "measured": ["Measured on CsNaSnF6 (Pbcn): volume 17.40 Å³/atom (diffraction)."], "structure": {"cell": {"a": 5.815, "c": 6.305}, "sites": [["Cs", "1a", 0, 0, 0], ["Na", "1d", "1/3", "2/3", 0.5], ["Sn", "1f", "2/3", "1/3", 0.5], ["F", "6l", 0.4007, 0.0415, 0.6784]], "relaxed_in": "r²SCAN", "before_relaxation": {"source": "a calculated one from the Alexandria database", "space_group": "P312", "cell": {"a": 5.947, "c": 6.243}, "sites": [["Cs", "1a", 0, 0, 0], ["Na", "1d", "1/3", "2/3", 0.5], ["Sn", "1f", "2/3", "1/3", 0.5], ["F", "6l", 0.4025, 0.0424, 0.6826]]}}, "notes_on_the_results": {"notes": ["Through its 6 F, Na shares edges with 3 Sn. Through its 6 F, Sn shares edges with 3 Na. That count leaves out Cs.", "The crystal lies 25 meV per atom above another structure of this formula, a measured one (COD 1534509) in space group Pbcn. That structure has a formation energy of −2.980 eV per atom and 17.2 Å³ per atom, and is listed with 72 atoms in its primitive cell. On its own mesh of k-points, that structure's gap is 6.4 eV in r²SCAN.", "No moments survive from a start with parallel spins.", "The band gap is direct, at Γ."]}, "run_times": {"relaxation_and_ground_state": ["The learned potential PET-MAD, first guess at the structure, which DFT may not use (9 atoms): 14 s on 4 vCPUs (Intel Xeon).", "r²SCAN single point, 3 runs (9 atoms): from 7 s (4×4×4 k-mesh) to 19 s (4×4×4 k-mesh, spin-polarised) on 4 vCPUs (Intel Xeon), summing to 44 s.", "r²SCAN relaxation (9 atoms, 4×4×4 k-mesh, 5 steps): 15 s on 4 vCPUs (Intel Xeon).", "r²SCAN single point with band energies, 2 runs (9 atoms, 4×4×4 k-mesh): 8 s (bands at 3 k-points) and 19 s (bands at 62 k-points) on 4 vCPUs (Intel Xeon).", "r²SCAN+SOC single point with band energies (9 atoms, 4×4×4 k-mesh, bands at 9 k-points): 19 s on 4 vCPUs (Intel Xeon).", "Together these used 7.9 vCPU-minutes."]}}